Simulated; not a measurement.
{"formula": "Sc3Zr3RuBi2", "space_group": "P-62m", "property": "Bader charges", "method": {"name": "r²SCAN, with Bader's analysis of the density", "program": "our DFT code", "known_error": "In our tests on over 100 crystals, our DFT code's and VASP's mean charges of an element differed by 0.01 e in the median, and by about 0.3 e at most, in perchlorates, where our DFT code's match a calculation with all the electrons."}, "notes": ["A Bader charge is not an oxidation state: in a salt it's usually smaller, and in an alloy it also counts how the atoms share the space.", "Our own script averages the atoms' charges, and gives any maximum of the density on a bond between two like atoms of a non-metal or metalloid to those atoms.", "Electrons between the atoms, as in an electride, count as an atom's unless the density has a maximum there.", "The values leave out spin–orbit coupling."], "values": {"mean_charges_e": {"Sc": 1.34, "Zr": 0.86, "Ru": -2.93, "Bi": -1.85}, "mean_basin_volumes_Å3": {"Sc": 12.5, "Zr": 20.6, "Ru": 32.2, "Bi": 35.2}}, "structure": {"cell": {"a": 7.819, "c": 3.813}, "sites": [["Sc", "3f", 0.2371, 0, 0], ["Zr", "3g", 0.6116, 0, 0.5], ["Ru", "1b", 0, 0, 0.5], ["Bi", "2c", "1/3", "2/3", 0]], "relaxed_in": "r²SCAN", "starting_structure": "a calculated one from the Open Quantum Materials Database"}, "ground_state": {"method": "r²SCAN", "program": "our DFT code", "energy_above_hull_meV_per_atom": 107, "magnetic_order": "none"}, "run_times": {"this_property": ["Our DFT code, r²SCAN single point with Bader charges (9 atoms, 637 k-points): 48 s on 4 vCPUs (Intel Xeon)."]}}